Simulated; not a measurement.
{"material": "amorphous Mg₀.₆Ca₀.₄O₁ on 4H-SiC", "family": "amorphous insulators on GaN and silicon carbide", "design": {"channel": "4H-SiC", "host": "Mg", "guest": "Ca", "share": 0.4, "nitrogen": 0}, "what": "one periodic stack of amorphous Mg₀.₆Ca₀.₄O₁ and 4H-SiC(0001), with two interfaces", "formula": "Ca23Mg34C120H24O69Si120", "method": "Quenched from the melt with the learned potential PET-MAD, and partly relaxed in r²SCAN with the channel's inner planes held. The barriers use this stack's line-up, HSE06 edges for the channel, and dielectric-dependent PBE0 edges for the vibrating glass. The channel is two mirrored halves, whose backs are capped with hydrogen and face each other across a gap.", "check_against_measurements": {"summary": "Barriers for holes were compared with 18 photoemission values from three groups, mostly of simple oxides on GaN. A change of insulator within one group's values was 0.63 eV off, against 1.03 eV for predicting no change, but among the metal oxides alone it was hardly better than predicting no change. Barriers for electrons failed the same check (1.6 eV off, no better than no change), and oxynitrides, the interface's own dipole and the other properties are unchecked.", "properties": {"barrier for holes": {"bar": "missed, with an error in a change of 0.63 eV, where 0.5 was allowed and predicting no change gives 1.03", "least_change_taken_as_resolved": "0.65 eV"}}, "failed": {"barrier for electrons": "an error in a change of 1.63 eV, against a bar of 0.50 and 1.60 for predicting no change"}}, "known_limit": "Against 12 measured cases on GaN and SiC, ten of this method's conduction edges were within about 0.8 eV, as often high as low. MgO's was about 3 eV too low, and that of an oxide of Al and Ti 1.5 eV too high. So a change in the barrier for electrons between insulators was no better than predicting none.", "caveats": ["By our own rule, a cell is partly crystallised if its cations' strongest Bragg peak is over half a perfect crystal's. Glassy ones have 0.15 to 0.4 of it, and some lie between.", "The hybrid's gaps of these glasses can miss those of real films by about 2 eV either way. Silica's is 9.9 eV against a measured 8.9 (Afanas'ev and Stesmans, 2000), and MgO's barriers on GaN are 2.3 eV for holes and 0.1 for electrons, against a measured 1.2 and 2.8 (Supardan and colleagues, 2019)."], "why_null": "On GaN, this method put the conduction edge about 3 eV too low for MgO, and 1.5 eV too high for an oxide of Al and Ti, so it gives no barrier for electrons for insulators like those.", "quench_ps": 13.8, "partly_crystallised": false, "strongest_bragg_peak_of_the_cations": 0.297, "barriers_ev": {"electrons": null, "holes": 2.87}, "r2scan_gap_at_one_k_point_ev": 1.601, "largest_force_left_ev_angstrom": 0.095, "structure_from_learned_potential": {"lattice_angstrom": [[9.228, 5.328, 0.0], [-9.228, 5.328, 0.0], [0.0, 0.0, 48.051]], "sites_fractional": [["Si", 0.0016, 0.5023, 0.5699], ["Si", 0.1686, 0.8322, 0.5712], ["Si", 0.0022, 0.0044, 0.5707], ["Si", 0.1702, 0.3361, 0.5685], ["Si", 0.3353, 0.6689, 0.5701], ["Si", 0.3387, 0.1735, 0.5709], ["Si", 0.5004, 0.5043, 0.5717], ["Si", 0.6666, 0.8374, 0.5721], ["Si", 0.5025, 0.0013, 0.572], ["Si", 0.6695, 0.3385, 0.5712], ["Si", 0.8353, 0.6703, 0.5718], ["Si", 0.8355, 0.1738, 0.5699], ["C", 0.1681, 0.6681, 0.5571], ["C", 0.3354, 0.0025, 0.5588], ["C", 0.17, 0.1685, 0.5571], ["C", 0.3358, 0.5031, 0.5566], ["C", 0.5017, 0.8364, 0.5577], ["C", 0.5031, 0.3388, 0.5578], ["C", 0.6682, 0.6709, 0.5586], ["C", 0.8339, 0.0033, 0.5581], ["C", 0.6667, 0.1693, 0.5576], ["C", 0.8354, 0.5036, 0.5576], ["C", 0.0027, 0.8366, 0.5581], ["C", 0.0023, 0.3367, 0.5566], ["Si", 0.1667, 0.6669, 0.5179], ["Si", 0.3337, 0.0003, 0.5186], ["Si", 0.1674, 0.1666, 0.5179], ["Si", 0.3341, 0.5007, 0.5178], ["Si", 0.5005, 0.8341, 0.5183], ["Si", 0.5006, 0.3345, 0.5183], ["Si", 0.6668, 0.6674, 0.5187], ["Si", 0.8329, 0.0001, 0.5184], ["Si", 0.6662, 0.1668, 0.5183], ["Si", 0.8334, 0.5006, 0.5182], ["Si", 0.0004, 0.8338, 0.5185], ["Si", 0.0001, 0.334, 0.5176], ["C", 0.1667, 0.5, 0.5049], ["C", 0.3333, 0.8333, 0.5049], ["C", 0.1667, 1.0, 0.5049], ["C", 0.3333, 0.3333, 0.5049], ["C", 0.5, 0.6667, 0.5049], ["C", 0.5, 0.1667, 0.5049], ["C", 0.6667, 0.5, 0.5049], ["C", 0.8333, 0.8333, 0.5049], ["C", 0.6667, 1.0, 0.5049], ["C", 0.8333, 0.3333, 0.5049], ["C", 0.0, 0.6667, 0.5049], ["C", 0.0, 0.1667, 0.5049], ["Si", 0.1667, 0.5, 0.4655], ["Si", 0.3333, 0.8333, 0.4655], ["Si", 0.1667, 1.0, 0.4655], ["Si", 0.3333, 0.3333, 0.4655], ["Si", 0.5, 0.6667, 0.4655], ["Si", 0.5, 0.1667, 0.4655], ["Si", 0.6667, 0.5, 0.4655], ["Si", 0.8333, 0.8333, 0.4655], ["Si", 0.6667, 1.0, 0.4655], ["Si", 0.8333, 0.3333, 0.4655], ["Si", 0.0, 0.6667, 0.4655], ["Si", 0.0, 0.1667, 0.4655], ["C", 0.1667, 0.6667, 0.4524], ["C", 0.3333, 0.0, 0.4524], ["C", 0.1667, 0.1667, 0.4524], ["C", 0.3333, 0.5, 0.4524], ["C", 0.5, 0.8333, 0.4524], ["C", 0.5, 0.3333, 0.4524], ["C", 0.6667, 0.6667, 0.4524], ["C", 0.8333, 0.0, 0.4524], ["C", 0.6667, 0.1667, 0.4524], ["C", 0.8333, 0.5, 0.4524], ["C", 0.0, 0.8333, 0.4524], ["C", 0.0, 0.3333, 0.4524], ["Si", 0.1667, 0.6667, 0.4131], ["Si", 0.3333, 0.0, 0.4131], ["Si", 0.1667, 0.1667, 0.4131], ["Si", 0.3333, 0.5, 0.4131], ["Si", 0.5, 0.8333, 0.4131], ["Si", 0.5, 0.3333, 0.4131], ["Si", 0.6667, 0.6667, 0.4131], ["Si", 0.8333, 0.0, 0.4131], ["Si", 0.6667, 0.1667, 0.4131], ["Si", 0.8333, 0.5, 0.4131], ["Si", 0.0, 0.8333, 0.4131], ["Si", 0.0, 0.3333, 0.4131], ["C", 1.0, 0.5, 0.4001], ["C", 0.1667, 0.8333, 0.4001], ["C", 0.0, 0.0, 0.4001], ["C", 0.1667, 0.3333, 0.4001], ["C", 0.3333, 0.6667, 0.4001], ["C", 0.3333, 0.1667, 0.4001], ["C", 0.5, 0.5, 0.4001], ["C", 0.6667, 0.8333, 0.4001], ["C", 0.5, 1.0, 0.4001], ["C", 0.6667, 0.3333, 0.4001], ["C", 0.8333, 0.6667, 0.4001], ["C", 0.8333, 0.1667, 0.4001], ["Si", 1.0, 0.5, 0.3607], ["Si", 0.1667, 0.8333, 0.3607], ["Si", 0.0, 0.0, 0.3607], ["Si", 0.1667, 0.3333, 0.3607], ["Si", 0.3333, 0.6667, 0.3607], ["Si", 0.3333, 0.1667, 0.3607], ["Si", 0.5, 0.5, 0.3607], ["Si", 0.6667, 0.8333, 0.3607], ["Si", 0.5, 1.0, 0.3607], ["Si", 0.6667, 0.3333, 0.3607], ["Si", 0.8333, 0.6667, 0.3607], ["Si", 0.8333, 0.1667, 0.3607], ["C", 0.1667, 0.6667, 0.3476], ["C", 0.3333, 0.0, 0.3476], ["C", 0.1667, 0.1667, 0.3476], ["C", 0.3333, 0.5, 0.3476], ["C", 0.5, 0.8333, 0.3476], ["C", 0.5, 0.3333, 0.3476], ["C", 0.6667, 0.6667, 0.3476], ["C", 0.8333, 0.0, 0.3476], ["C", 0.6667, 0.1667, 0.3476], ["C", 0.8333, 0.5, 0.3476], ["C", 0.0, 0.8333, 0.3476], ["C", 0.0, 0.3333, 0.3476], ["H", 0.1667, 0.6667, 0.3253], ["H", 0.3333, 0.0, 0.3253], ["H", 0.1667, 0.1667, 0.3253], ["H", 0.3333, 0.5, 0.3253], ["H", 0.5, 0.8333, 0.3253], ["H", 0.5, 0.3333, 0.3253], ["H", 0.6667, 0.6667, 0.3253], ["H", 0.8333, 0.0, 0.3253], ["H", 0.6667, 0.1667, 0.3253], ["H", 0.8333, 0.5, 0.3253], ["H", 0.0, 0.8333, 0.3253], ["H", 0.0, 0.3333, 0.3253], ["Si", 0.0006, 0.5046, 0.9992], ["Si", 0.1675, 0.8394, 0.0009], ["Si", 0.9986, 0.9998, 0.9993], ["Si", 0.1671, 0.3335, 0.9986], ["Si", 0.3324, 0.6681, 0.9982], ["Si", 0.3329, 0.1706, 0.0017], ["Si", 0.4988, 0.4994, 0.0006], ["Si", 0.6646, 0.8289, 0.9996], ["Si", 0.5036, 0.0005, 0.9992], ["Si", 0.6658, 0.3328, 0.9983], ["Si", 0.8327, 0.6662, 0.9993], ["Si", 0.835, 0.1691, 0.9983], ["C", 0.1676, 0.6704, 0.0126], ["C", 0.3367, 0.0035, 0.0131], ["C", 0.1641, 0.1676, 0.0132], ["C", 0.3313, 0.5008, 0.0122], ["C", 0.4991, 0.8321, 0.0125], ["C", 0.5007, 0.3346, 0.0137], ["C", 0.6665, 0.6654, 0.0133], ["C", 0.8318, 0.0001, 0.012], ["C", 0.6686, 0.1673, 0.0123], ["C", 0.833, 0.5001, 0.0124], ["C", 0.9987, 0.8342, 0.0131], ["C", 0.0014, 0.3359, 0.0118], ["Si", 0.1669, 0.6671, 0.0521], ["Si", 0.3344, 0.0006, 0.0524], ["Si", 0.1659, 0.1671, 0.0524], ["Si", 0.3326, 0.5001, 0.0519], ["Si", 0.4997, 0.8329, 0.052], ["Si", 0.5006, 0.3337, 0.0525], ["Si", 0.6668, 0.6665, 0.0524], ["Si", 0.8329, 0.0001, 0.0518], ["Si", 0.6672, 0.1668, 0.0518], ["Si", 0.8331, 0.4999, 0.0519], ["Si", 0.9994, 0.8333, 0.0523], ["Si", 0.0002, 0.3337, 0.0517], ["C", 0.1667, 0.5, 0.0654], ["C", 0.3333, 0.8333, 0.0654], ["C", 0.1667, 1.0, 0.0654], ["C", 0.3333, 0.3333, 0.0654], ["C", 0.5, 0.6667, 0.0654], ["C", 0.5, 0.1667, 0.0654], ["C", 0.6667, 0.5, 0.0654], ["C", 0.8333, 0.8333, 0.0654], ["C", 0.6667, 1.0, 0.0654], ["C", 0.8333, 0.3333, 0.0654], ["C", 0.0, 0.6667, 0.0654], ["C", 0.0, 0.1667, 0.0654], ["Si", 0.1667, 0.5, 0.1048], ["Si", 0.3333, 0.8333, 0.1048], ["Si", 0.1667, 1.0, 0.1048], ["Si", 0.3333, 0.3333, 0.1048], ["Si", 0.5, 0.6667, 0.1048], ["Si", 0.5, 0.1667, 0.1048], ["Si", 0.6667, 0.5, 0.1048], ["Si", 0.8333, 0.8333, 0.1048], ["Si", 0.6667, 1.0, 0.1048], ["Si", 0.8333, 0.3333, 0.1048], ["Si", 0.0, 0.6667, 0.1048], ["Si", 0.0, 0.1667, 0.1048], ["C", 0.1667, 0.6667, 0.1179], ["C", 0.3333, 0.0, 0.1179], ["C", 0.1667, 0.1667, 0.1179], ["C", 0.3333, 0.5, 0.1179], ["C", 0.5, 0.8333, 0.1179], ["C", 0.5, 0.3333, 0.1179], ["C", 0.6667, 0.6667, 0.1179], ["C", 0.8333, 0.0, 0.1179], ["C", 0.6667, 0.1667, 0.1179], ["C", 0.8333, 0.5, 0.1179], ["C", 0.0, 0.8333, 0.1179], ["C", 0.0, 0.3333, 0.1179], ["Si", 0.1667, 0.6667, 0.1572], ["Si", 0.3333, 0.0, 0.1572], ["Si", 0.1667, 0.1667, 0.1572], ["Si", 0.3333, 0.5, 0.1572], ["Si", 0.5, 0.8333, 0.1572], ["Si", 0.5, 0.3333, 0.1572], ["Si", 0.6667, 0.6667, 0.1572], ["Si", 0.8333, 0.0, 0.1572], ["Si", 0.6667, 0.1667, 0.1572], ["Si", 0.8333, 0.5, 0.1572], ["Si", 0.0, 0.8333, 0.1572], ["Si", 0.0, 0.3333, 0.1572], ["C", 1.0, 0.5, 0.1702], ["C", 0.1667, 0.8333, 0.1702], ["C", 0.0, 0.0, 0.1702], ["C", 0.1667, 0.3333, 0.1702], ["C", 0.3333, 0.6667, 0.1702], ["C", 0.3333, 0.1667, 0.1702], ["C", 0.5, 0.5, 0.1702], ["C", 0.6667, 0.8333, 0.1702], ["C", 0.5, 1.0, 0.1702], ["C", 0.6667, 0.3333, 0.1702], ["C", 0.8333, 0.6667, 0.1702], ["C", 0.8333, 0.1667, 0.1702], ["Si", 1.0, 0.5, 0.2096], ["Si", 0.1667, 0.8333, 0.2096], ["Si", 0.0, 0.0, 0.2096], ["Si", 0.1667, 0.3333, 0.2096], ["Si", 0.3333, 0.6667, 0.2096], ["Si", 0.3333, 0.1667, 0.2096], ["Si", 0.5, 0.5, 0.2096], ["Si", 0.6667, 0.8333, 0.2096], ["Si", 0.5, 1.0, 0.2096], ["Si", 0.6667, 0.3333, 0.2096], ["Si", 0.8333, 0.6667, 0.2096], ["Si", 0.8333, 0.1667, 0.2096], ["C", 0.1667, 0.6667, 0.2227], ["C", 0.3333, 0.0, 0.2227], ["C", 0.1667, 0.1667, 0.2227], ["C", 0.3333, 0.5, 0.2227], ["C", 0.5, 0.8333, 0.2227], ["C", 0.5, 0.3333, 0.2227], ["C", 0.6667, 0.6667, 0.2227], ["C", 0.8333, 0.0, 0.2227], ["C", 0.6667, 0.1667, 0.2227], ["C", 0.8333, 0.5, 0.2227], ["C", 0.0, 0.8333, 0.2227], ["C", 0.0, 0.3333, 0.2227], ["H", 0.1667, 0.6667, 0.245], ["H", 0.3333, 0.0, 0.245], ["H", 0.1667, 0.1667, 0.245], ["H", 0.3333, 0.5, 0.245], ["H", 0.5, 0.8333, 0.245], ["H", 0.5, 0.3333, 0.245], ["H", 0.6667, 0.6667, 0.245], ["H", 0.8333, 0.0, 0.245], ["H", 0.6667, 0.1667, 0.245], ["H", 0.8333, 0.5, 0.245], ["H", 0.0, 0.8333, 0.245], ["H", 0.0, 0.3333, 0.245], ["O", 0.1669, 0.8187, 0.6056], ["Mg", 0.2308, 0.3667, 0.7148], ["O", 0.8668, 0.1296, 0.7349], ["O", 0.8452, 0.1086, 0.8677], ["O", 0.6005, 0.5468, 0.8533], ["Mg", 0.8864, 0.9541, 0.8822], ["Mg", 0.3723, 0.9432, 0.8392], ["Ca", 0.8274, 0.656, 0.8358], ["O", 0.6088, 0.6627, 0.6614], ["O", 0.8426, 0.1894, 0.6041], ["Mg", 0.2603, 0.1272, 0.8298], ["O", 0.1811, 0.8071, 0.9126], ["Ca", 0.4877, 0.2015, 0.7477], ["Mg", 0.1592, 0.1546, 0.9442], ["O", 0.4257, 0.506, 0.7109], ["Mg", 0.5038, 0.3323, 0.945], ["O", 0.5762, 0.0475, 0.7546], ["Ca", 0.1, 0.1054, 0.7519], ["O", 0.6061, 0.7693, 0.7323], ["O", 0.1391, 0.1464, 0.8023], ["O", 0.1649, 0.3266, 0.9633], ["O", 0.8589, 0.3611, 0.7625], ["Mg", 0.9934, 0.6642, 0.6261], ["O", 0.5096, 0.0033, 0.6064], ["Mg", 0.6948, 0.0337, 0.6282], ["O", 0.678, 0.1871, 0.6509], ["O", 0.3856, 0.1566, 0.9181], ["O", 0.3273, 0.1741, 0.9675], ["Mg", 0.3855, 0.7181, 0.8127], ["O", 0.9715, 0.6508, 0.8002], ["Ca", 0.1996, 0.996, 0.6946], ["Mg", 0.5503, 0.1202, 0.6821], ["Ca", 0.3306, 0.3503, 0.6344], ["O", 0.3301, 0.6249, 0.6573], ["Ca", 0.8383, 0.269, 0.8335], ["O", 0.6583, 0.8422, 0.6067], ["O", 0.6281, 0.4922, 0.7711], ["Ca", 0.1734, 0.9965, 0.6285], ["Mg", 0.7238, 0.9657, 0.837], ["O", 0.0243, 0.829, 0.6575], ["Mg", 0.8311, 0.3542, 0.6301], ["O", 0.7297, 0.3987, 0.8223], ["Ca", 0.9585, 0.1729, 0.6872], ["Mg", 0.6642, 0.6522, 0.9455], ["Mg", 0.0036, 0.3514, 0.9458], ["O", 0.6546, 0.3275, 0.9652], ["Ca", 0.3422, 0.5144, 0.9327], ["O", 0.3164, 0.7641, 0.7781], ["O", 0.1143, 0.4309, 0.9103], ["Mg", 0.7738, 0.1491, 0.7691], ["Ca", 0.6125, 0.4985, 0.6917], ["O", 0.5307, 0.9155, 0.8244], ["Mg", 0.0953, 0.5896, 0.8161], ["O", 0.9563, 0.5224, 0.6584], ["Ca", 0.6829, 0.9886, 0.9397], ["Mg", 0.5159, 0.1709, 0.6256], ["O", 0.6715, 0.3378, 0.6051], ["Mg", 0.4721, 0.9661, 0.7882], ["Mg", 0.3527, 0.0201, 0.949], ["O", 0.0038, 0.5019, 0.6046], ["O", 0.658, 0.8143, 0.9656], ["O", 0.1689, 0.3344, 0.6026], ["Ca", 0.0922, 0.2736, 0.875], ["Mg", 0.1922, 0.3522, 0.8039], ["O", 0.4889, 0.5081, 0.6057], ["O", 0.8204, 0.0936, 0.8042], ["Mg", 0.9381, 0.9949, 0.8049], ["Ca", 0.3388, 0.8323, 0.7302], ["O", 0.0653, 0.4094, 0.71], ["Ca", 0.8338, 0.4005, 0.7144], ["O", 0.3225, 0.6648, 0.9638], ["O", 0.4089, 0.6232, 0.8842], ["O", 0.244, 0.731, 0.8395], ["O", 0.0767, 0.0563, 0.9043], ["Mg", 0.1356, 0.5272, 0.677], ["Ca", 0.8186, 0.8212, 0.6387], ["O", 0.1738, 0.8529, 0.9666], ["O", 0.8443, 0.1765, 0.9639], ["Mg", 0.6032, 0.6413, 0.8888], ["Mg", 0.0189, 0.3452, 0.7474], ["Ca", 0.4438, 0.5663, 0.7579], ["O", 0.5168, 0.922, 0.6943], ["O", 0.8309, 0.6713, 0.9654], ["O", 0.1044, 0.3406, 0.6528], ["O", 0.0048, 0.0024, 0.9653], ["O", 0.3916, 0.5395, 0.8087], ["Mg", 0.6627, 0.9688, 0.7258], ["Ca", 0.147, 0.8649, 0.7807], ["Mg", 0.4972, 0.6704, 0.6276], ["O", 0.2004, 0.363, 0.7592], ["O", 0.3347, 0.6643, 0.6039], ["O", 0.3502, 0.1851, 0.6055], ["O", 0.0777, 0.4093, 0.8299], ["Ca", 0.7815, 0.7196, 0.7466], ["O", 0.4955, 0.4965, 0.9666], ["Ca", 0.9789, 0.8315, 0.9351], ["O", 0.3277, 0.0618, 0.8613], ["Mg", 0.4989, 0.6995, 0.6906], ["Mg", 0.2313, 0.0018, 0.8958], ["O", 0.5443, 0.4841, 0.9155], ["Mg", 0.9952, 0.1785, 0.6249], ["Mg", 0.4027, 0.5208, 0.8499], ["O", 0.1479, 0.1645, 0.7059], ["O", 0.8552, 0.8809, 0.841], ["O", 0.8434, 0.6751, 0.6055], ["Ca", 0.2149, 0.6491, 0.8836], ["O", 0.9493, 0.8931, 0.7719], ["O", 0.3607, 0.0497, 0.8044], ["Mg", 0.9874, 0.6813, 0.6841], ["O", 0.8508, 0.0356, 0.6514], ["O", 0.8357, 0.6104, 0.7119], ["Ca", 0.5282, 0.4065, 0.8133], ["O", 0.3047, 0.3102, 0.85], ["Mg", 0.1724, 0.5003, 0.6232], ["Ca", 0.4726, 0.3047, 0.8808], ["Mg", 0.8034, 0.4764, 0.7846], ["O", 0.5949, 0.2798, 0.7074], ["O", 0.7628, 0.7994, 0.9094], ["O", 0.0065, 0.0177, 0.6048], ["O", 0.3711, 0.0739, 0.6592], ["O", 0.1887, 0.7445, 0.6934], ["O", 0.265, 0.0004, 0.7401], ["Ca", 0.3374, 0.8362, 0.6539], ["O", 0.5039, 0.9952, 0.9649], ["Mg", 0.1676, 0.6904, 0.9476], ["O", 0.0115, 0.5145, 0.9649]]}, "structure_after_r2scan": {"lattice_angstrom": [[9.228, 5.328, 0.0], [-9.228, 5.328, 0.0], [0.0, 0.0, 48.051]], "sites_fractional": [["Si", 0.0002, 0.4998, 0.5699], ["Si", 0.1661, 0.8302, 0.5708], ["Si", 0.0007, 0.0016, 0.5704], ["Si", 0.169, 0.3337, 0.5683], ["Si", 0.3332, 0.6663, 0.5692], ["Si", 0.3367, 0.1702, 0.5711], ["Si", 0.4986, 0.5004, 0.5708], ["Si", 0.6656, 0.8345, 0.5714], ["Si", 0.5014, 0.9986, 0.5711], ["Si", 0.6677, 0.3354, 0.5714], ["Si", 0.8331, 0.6672, 0.5716], ["Si", 0.835, 0.1714, 0.5697], ["C", 0.1663, 0.6662, 0.557], ["C", 0.334, 0.0001, 0.5588], ["C", 0.1689, 0.1663, 0.5571], ["C", 0.3343, 0.5009, 0.5564], ["C", 0.5004, 0.8337, 0.5573], ["C", 0.5016, 0.3352, 0.5579], ["C", 0.6668, 0.6681, 0.5584], ["C", 0.8329, 0.0013, 0.558], ["C", 0.666, 0.1673, 0.5576], ["C", 0.8337, 0.5008, 0.5578], ["C", 0.0007, 0.834, 0.558], ["C", 0.0015, 0.3349, 0.5566], ["Si", 0.1663, 0.6664, 0.5178], ["Si", 0.3333, 0.0, 0.5185], ["Si", 0.1673, 0.1663, 0.5179], ["Si", 0.3337, 0.5002, 0.5176], ["Si", 0.5003, 0.8336, 0.518], ["Si", 0.5003, 0.3337, 0.5183], ["Si", 0.6667, 0.6669, 0.5185], ["Si", 0.8328, 0.9998, 0.5183], ["Si", 0.6662, 0.1666, 0.5182], ["Si", 0.8331, 0.5, 0.5183], ["Si", 0.0001, 0.8333, 0.5184], ["Si", 0.0, 0.3337, 0.5176], ["C", 0.1667, 0.5, 0.5049], ["C", 0.3333, 0.8333, 0.5049], ["C", 0.1667, 1.0, 0.5049], ["C", 0.3333, 0.3333, 0.5049], ["C", 0.5, 0.6667, 0.5049], ["C", 0.5, 0.1667, 0.5049], ["C", 0.6667, 0.5, 0.5049], ["C", 0.8333, 0.8333, 0.5049], ["C", 0.6667, 1.0, 0.5049], ["C", 0.8333, 0.3333, 0.5049], ["C", 0.0, 0.6667, 0.5049], ["C", 0.0, 0.1667, 0.5049], ["Si", 0.1667, 0.5, 0.4655], ["Si", 0.3333, 0.8333, 0.4655], ["Si", 0.1667, 1.0, 0.4655], ["Si", 0.3333, 0.3333, 0.4655], ["Si", 0.5, 0.6667, 0.4655], ["Si", 0.5, 0.1667, 0.4655], ["Si", 0.6667, 0.5, 0.4655], ["Si", 0.8333, 0.8333, 0.4655], ["Si", 0.6667, 1.0, 0.4655], ["Si", 0.8333, 0.3333, 0.4655], ["Si", 0.0, 0.6667, 0.4655], ["Si", 0.0, 0.1667, 0.4655], ["C", 0.1667, 0.6667, 0.4524], ["C", 0.3333, 0.0, 0.4524], ["C", 0.1667, 0.1667, 0.4524], ["C", 0.3333, 0.5, 0.4524], ["C", 0.5, 0.8333, 0.4524], ["C", 0.5, 0.3333, 0.4524], ["C", 0.6667, 0.6667, 0.4524], ["C", 0.8333, 0.0, 0.4524], ["C", 0.6667, 0.1667, 0.4524], ["C", 0.8333, 0.5, 0.4524], ["C", 0.0, 0.8333, 0.4524], ["C", 0.0, 0.3333, 0.4524], ["Si", 0.1667, 0.6667, 0.4131], ["Si", 0.3333, 0.0, 0.4131], ["Si", 0.1667, 0.1667, 0.4131], ["Si", 0.3333, 0.5, 0.4131], ["Si", 0.5, 0.8333, 0.4131], ["Si", 0.5, 0.3333, 0.4131], ["Si", 0.6667, 0.6667, 0.4131], ["Si", 0.8333, 0.0, 0.4131], ["Si", 0.6667, 0.1667, 0.4131], ["Si", 0.8333, 0.5, 0.4131], ["Si", 0.0, 0.8333, 0.4131], ["Si", 0.0, 0.3333, 0.4131], ["C", 1.0, 0.5, 0.4001], ["C", 0.1667, 0.8333, 0.4001], ["C", 0.0, 0.0, 0.4001], ["C", 0.1667, 0.3333, 0.4001], ["C", 0.3333, 0.6667, 0.4001], ["C", 0.3333, 0.1667, 0.4001], ["C", 0.5, 0.5, 0.4001], ["C", 0.6667, 0.8333, 0.4001], ["C", 0.5, 1.0, 0.4001], ["C", 0.6667, 0.3333, 0.4001], ["C", 0.8333, 0.6667, 0.4001], ["C", 0.8333, 0.1667, 0.4001], ["Si", 1.0, 0.5, 0.3607], ["Si", 0.1667, 0.8333, 0.3607], ["Si", 0.0, 0.0, 0.3607], ["Si", 0.1667, 0.3333, 0.3607], ["Si", 0.3333, 0.6667, 0.3607], ["Si", 0.3333, 0.1667, 0.3607], ["Si", 0.5, 0.5, 0.3607], ["Si", 0.6667, 0.8333, 0.3607], ["Si", 0.5, 1.0, 0.3607], ["Si", 0.6667, 0.3333, 0.3607], ["Si", 0.8333, 0.6667, 0.3607], ["Si", 0.8333, 0.1667, 0.3607], ["C", 0.1667, 0.6667, 0.3476], ["C", 0.3333, 0.0, 0.3476], ["C", 0.1667, 0.1667, 0.3476], ["C", 0.3333, 0.5, 0.3476], ["C", 0.5, 0.8333, 0.3476], ["C", 0.5, 0.3333, 0.3476], ["C", 0.6667, 0.6667, 0.3476], ["C", 0.8333, 0.0, 0.3476], ["C", 0.6667, 0.1667, 0.3476], ["C", 0.8333, 0.5, 0.3476], ["C", 0.0, 0.8333, 0.3476], ["C", 0.0, 0.3333, 0.3476], ["H", 0.1667, 0.6667, 0.3253], ["H", 0.3333, 0.0, 0.3253], ["H", 0.1667, 0.1667, 0.3253], ["H", 0.3333, 0.5, 0.3253], ["H", 0.5, 0.8333, 0.3253], ["H", 0.5, 0.3333, 0.3253], ["H", 0.6667, 0.6667, 0.3253], ["H", 0.8333, 0.0, 0.3253], ["H", 0.6667, 0.1667, 0.3253], ["H", 0.8333, 0.5, 0.3253], ["H", 0.0, 0.8333, 0.3253], ["H", 0.0, 0.3333, 0.3253], ["Si", 0.9991, 0.502, 0.9994], ["Si", 0.166, 0.8366, 0.001], ["Si", 0.9958, 0.9956, 0.9999], ["Si", 0.1661, 0.3312, 0.9994], ["Si", 0.3321, 0.6659, 0.9984], ["Si", 0.3318, 0.1694, 0.0021], ["Si", 0.4984, 0.4979, 0.0009], ["Si", 0.664, 0.8272, 0.9996], ["Si", 0.5041, 0.9981, 0.0002], ["Si", 0.665, 0.3302, 0.9986], ["Si", 0.831, 0.6627, 0.9996], ["Si", 0.8339, 0.1665, 0.9988], ["C", 0.1668, 0.6683, 0.0124], ["C", 0.3358, 0.0018, 0.0129], ["C", 0.1626, 0.1647, 0.0133], ["C", 0.331, 0.499, 0.0123], ["C", 0.4987, 0.8297, 0.0127], ["C", 0.5, 0.333, 0.0137], ["C", 0.6658, 0.664, 0.0133], ["C", 0.8305, 0.9979, 0.0122], ["C", 0.6682, 0.1658, 0.0127], ["C", 0.8319, 0.4975, 0.0125], ["C", 0.9975, 0.8311, 0.0132], ["C", 0.0005, 0.334, 0.0119], ["Si", 0.1667, 0.6669, 0.0521], ["Si", 0.3342, 0.0004, 0.0525], ["Si", 0.1656, 0.1665, 0.0525], ["Si", 0.3326, 0.4999, 0.0521], ["Si", 0.4996, 0.8323, 0.0521], ["Si", 0.5005, 0.3335, 0.0526], ["Si", 0.6666, 0.6662, 0.0524], ["Si", 0.8325, 0.9996, 0.0519], ["Si", 0.6673, 0.1666, 0.052], ["Si", 0.8329, 0.4993, 0.0519], ["Si", 0.9991, 0.8326, 0.0524], ["Si", 0.9999, 0.3333, 0.0519], ["C", 0.1667, 0.5, 0.0654], ["C", 0.3333, 0.8333, 0.0654], ["C", 0.1667, 1.0, 0.0654], ["C", 0.3333, 0.3333, 0.0654], ["C", 0.5, 0.6667, 0.0654], ["C", 0.5, 0.1667, 0.0654], ["C", 0.6667, 0.5, 0.0654], ["C", 0.8333, 0.8333, 0.0654], ["C", 0.6667, 1.0, 0.0654], ["C", 0.8333, 0.3333, 0.0654], ["C", 0.0, 0.6667, 0.0654], ["C", 0.0, 0.1667, 0.0654], ["Si", 0.1667, 0.5, 0.1048], ["Si", 0.3333, 0.8333, 0.1048], ["Si", 0.1667, 1.0, 0.1048], ["Si", 0.3333, 0.3333, 0.1048], ["Si", 0.5, 0.6667, 0.1048], ["Si", 0.5, 0.1667, 0.1048], ["Si", 0.6667, 0.5, 0.1048], ["Si", 0.8333, 0.8333, 0.1048], ["Si", 0.6667, 1.0, 0.1048], ["Si", 0.8333, 0.3333, 0.1048], ["Si", 0.0, 0.6667, 0.1048], ["Si", 0.0, 0.1667, 0.1048], ["C", 0.1667, 0.6667, 0.1179], ["C", 0.3333, 0.0, 0.1179], ["C", 0.1667, 0.1667, 0.1179], ["C", 0.3333, 0.5, 0.1179], ["C", 0.5, 0.8333, 0.1179], ["C", 0.5, 0.3333, 0.1179], ["C", 0.6667, 0.6667, 0.1179], ["C", 0.8333, 0.0, 0.1179], ["C", 0.6667, 0.1667, 0.1179], ["C", 0.8333, 0.5, 0.1179], ["C", 0.0, 0.8333, 0.1179], ["C", 0.0, 0.3333, 0.1179], ["Si", 0.1667, 0.6667, 0.1572], ["Si", 0.3333, 0.0, 0.1572], ["Si", 0.1667, 0.1667, 0.1572], ["Si", 0.3333, 0.5, 0.1572], ["Si", 0.5, 0.8333, 0.1572], ["Si", 0.5, 0.3333, 0.1572], ["Si", 0.6667, 0.6667, 0.1572], ["Si", 0.8333, 0.0, 0.1572], ["Si", 0.6667, 0.1667, 0.1572], ["Si", 0.8333, 0.5, 0.1572], ["Si", 0.0, 0.8333, 0.1572], ["Si", 0.0, 0.3333, 0.1572], ["C", 1.0, 0.5, 0.1702], ["C", 0.1667, 0.8333, 0.1702], ["C", 0.0, 0.0, 0.1702], ["C", 0.1667, 0.3333, 0.1702], ["C", 0.3333, 0.6667, 0.1702], ["C", 0.3333, 0.1667, 0.1702], ["C", 0.5, 0.5, 0.1702], ["C", 0.6667, 0.8333, 0.1702], ["C", 0.5, 1.0, 0.1702], ["C", 0.6667, 0.3333, 0.1702], ["C", 0.8333, 0.6667, 0.1702], ["C", 0.8333, 0.1667, 0.1702], ["Si", 1.0, 0.5, 0.2096], ["Si", 0.1667, 0.8333, 0.2096], ["Si", 0.0, 0.0, 0.2096], ["Si", 0.1667, 0.3333, 0.2096], ["Si", 0.3333, 0.6667, 0.2096], ["Si", 0.3333, 0.1667, 0.2096], ["Si", 0.5, 0.5, 0.2096], ["Si", 0.6667, 0.8333, 0.2096], ["Si", 0.5, 1.0, 0.2096], ["Si", 0.6667, 0.3333, 0.2096], ["Si", 0.8333, 0.6667, 0.2096], ["Si", 0.8333, 0.1667, 0.2096], ["C", 0.1667, 0.6667, 0.2227], ["C", 0.3333, 0.0, 0.2227], ["C", 0.1667, 0.1667, 0.2227], ["C", 0.3333, 0.5, 0.2227], ["C", 0.5, 0.8333, 0.2227], ["C", 0.5, 0.3333, 0.2227], ["C", 0.6667, 0.6667, 0.2227], ["C", 0.8333, 0.0, 0.2227], ["C", 0.6667, 0.1667, 0.2227], ["C", 0.8333, 0.5, 0.2227], ["C", 0.0, 0.8333, 0.2227], ["C", 0.0, 0.3333, 0.2227], ["H", 0.1667, 0.6667, 0.245], ["H", 0.3333, 0.0, 0.245], ["H", 0.1667, 0.1667, 0.245], ["H", 0.3333, 0.5, 0.245], ["H", 0.5, 0.8333, 0.245], ["H", 0.5, 0.3333, 0.245], ["H", 0.6667, 0.6667, 0.245], ["H", 0.8333, 0.0, 0.245], ["H", 0.6667, 0.1667, 0.245], ["H", 0.8333, 0.5, 0.245], ["H", 0.0, 0.8333, 0.245], ["H", 0.0, 0.3333, 0.245], ["O", 0.1632, 0.8167, 0.6055], ["Mg", 0.2233, 0.3551, 0.713], ["O", 0.8679, 0.1017, 0.7358], ["O", 0.8461, 0.0891, 0.8683], ["O", 0.5938, 0.5063, 0.8536], ["Mg", 0.8785, 0.9271, 0.8818], ["Mg", 0.3571, 0.9176, 0.8401], ["Ca", 0.8151, 0.6285, 0.8332], ["O", 0.5928, 0.6459, 0.6598], ["O", 0.8423, 0.1857, 0.604], ["Mg", 0.2436, 0.1067, 0.8329], ["O", 0.1642, 0.7783, 0.9117], ["Ca", 0.4941, 0.1845, 0.7477], ["Mg", 0.1517, 0.1459, 0.9465], ["O", 0.4115, 0.5152, 0.7098], ["Mg", 0.5012, 0.3256, 0.9458], ["O", 0.566, 0.0132, 0.7561], ["Ca", 0.0882, 0.0899, 0.7486], ["O", 0.6236, 0.7447, 0.7448], ["O", 0.1371, 0.1316, 0.8033], ["O", 0.163, 0.3225, 0.9641], ["O", 0.834, 0.3275, 0.7581], ["Mg", 0.9844, 0.6555, 0.6264], ["O", 0.5065, 0.996, 0.6058], ["Mg", 0.6969, 0.0279, 0.6275], ["O", 0.6763, 0.1738, 0.6512], ["O", 0.3924, 0.1348, 0.9188], ["O", 0.3252, 0.173, 0.9676], ["Mg", 0.366, 0.6841, 0.816], ["O", 0.9467, 0.636, 0.7934], ["Ca", 0.206, 0.9762, 0.6945], ["Mg", 0.5428, 0.0865, 0.6819], ["Ca", 0.3308, 0.3468, 0.6343], ["O", 0.3152, 0.6228, 0.6552], ["Ca", 0.8557, 0.2609, 0.8327], ["O", 0.6561, 0.8374, 0.6061], ["O", 0.6033, 0.4324, 0.7707], ["Ca", 0.1637, 0.992, 0.6298], ["Mg", 0.7132, 0.9456, 0.8377], ["O", 0.0151, 0.8144, 0.6574], ["Mg", 0.8278, 0.3447, 0.6297], ["O", 0.7326, 0.3738, 0.8218], ["Ca", 0.9552, 0.1578, 0.6866], ["Mg", 0.6627, 0.6494, 0.9458], ["Mg", 0.0015, 0.3455, 0.9469], ["O", 0.6533, 0.3222, 0.9653], ["Ca", 0.3381, 0.5044, 0.9345], ["O", 0.2868, 0.7412, 0.782], ["O", 0.1108, 0.4118, 0.9109], ["Mg", 0.7658, 0.1233, 0.7689], ["Ca", 0.5971, 0.4924, 0.6934], ["O", 0.5139, 0.8831, 0.8263], ["Mg", 0.0986, 0.5987, 0.8058], ["O", 0.948, 0.5104, 0.6587], ["Ca", 0.6769, 0.9886, 0.9407], ["Mg", 0.5144, 0.1633, 0.626], ["O", 0.6684, 0.3307, 0.6054], ["Mg", 0.4634, 0.9411, 0.7902], ["Mg", 0.3561, 0.0195, 0.9521], ["O", 0.0028, 0.4986, 0.6048], ["O", 0.6583, 0.8134, 0.9654], ["O", 0.1685, 0.3318, 0.6024], ["Ca", 0.0892, 0.2378, 0.8812], ["Mg", 0.1856, 0.3366, 0.7993], ["O", 0.4851, 0.5003, 0.6047], ["O", 0.8077, 0.072, 0.805], ["Mg", 0.9318, 0.9819, 0.8047], ["Ca", 0.3296, 0.8102, 0.7322], ["O", 0.0512, 0.3887, 0.7088], ["Ca", 0.8177, 0.3784, 0.7104], ["O", 0.3222, 0.6611, 0.9639], ["O", 0.4085, 0.613, 0.8795], ["O", 0.2137, 0.707, 0.839], ["O", 0.0737, 0.0392, 0.9058], ["Mg", 0.1308, 0.5294, 0.6786], ["Ca", 0.8109, 0.8096, 0.6385], ["O", 0.1732, 0.8499, 0.9664], ["O", 0.8425, 0.1715, 0.9642], ["Mg", 0.5953, 0.6168, 0.8877], ["Mg", 0.0066, 0.3251, 0.7464], ["Ca", 0.447, 0.5364, 0.7591], ["O", 0.5217, 0.8934, 0.6979], ["O", 0.8267, 0.6632, 0.9656], ["O", 0.108, 0.3286, 0.6531], ["O", 0.9984, 0.9927, 0.9659], ["O", 0.3842, 0.5107, 0.8087], ["Mg", 0.6601, 0.9263, 0.7297], ["Ca", 0.1502, 0.8766, 0.7812], ["Mg", 0.4963, 0.6621, 0.6251], ["O", 0.1923, 0.3411, 0.7565], ["O", 0.3314, 0.6624, 0.6034], ["O", 0.3459, 0.1767, 0.606], ["O", 0.0648, 0.4077, 0.8145], ["Ca", 0.7944, 0.6897, 0.7523], ["O", 0.4958, 0.494, 0.9667], ["Ca", 0.9757, 0.8209, 0.9362], ["O", 0.3158, 0.0368, 0.8626], ["Mg", 0.4699, 0.6872, 0.6849], ["Mg", 0.2296, 0.9797, 0.8978], ["O", 0.5229, 0.462, 0.9152], ["Mg", 0.995, 0.1721, 0.6244], ["Mg", 0.4001, 0.4868, 0.849], ["O", 0.1521, 0.152, 0.7029], ["O", 0.8452, 0.8559, 0.8407], ["O", 0.8391, 0.6701, 0.6053], ["Ca", 0.2057, 0.6279, 0.8828], ["O", 0.9532, 0.8902, 0.7718], ["O", 0.3679, 0.0479, 0.8065], ["Mg", 0.9752, 0.6687, 0.6849], ["O", 0.8493, 0.0256, 0.6505], ["O", 0.8186, 0.589, 0.7116], ["Ca", 0.5174, 0.3445, 0.8132], ["O", 0.2872, 0.281, 0.8549], ["Mg", 0.1674, 0.4911, 0.6238], ["Ca", 0.468, 0.2812, 0.8822], ["Mg", 0.792, 0.4396, 0.7833], ["O", 0.5764, 0.2546, 0.7053], ["O", 0.7588, 0.7715, 0.9086], ["O", 0.0034, 0.0112, 0.6045], ["O", 0.3671, 0.0425, 0.6575], ["O", 0.1696, 0.7237, 0.6977], ["O", 0.2648, 0.9873, 0.7408], ["Ca", 0.3319, 0.8269, 0.637], ["O", 0.5058, 0.9917, 0.9659], ["Mg", 0.1659, 0.6849, 0.9481], ["O", 0.01, 0.5101, 0.9651]]}, "definitions": "The barrier for holes is the channel's valence edge less the insulator's, and that for electrons is the insulator's conduction edge less the channel's. By our own rule, the glass's valence edge passes over one filled level for every 20 anions, which in oxides usually puts it 0.2 to 0.7 eV under the highest, and with nitrogen can put it further. Its conduction edge passes over up to as many empty levels that are spread over fewer than ten atoms.", "run_times": ["r²SCAN and HSE06 on the channel's crystal (8 atoms): 8 s on 16 vCPUs (Intel Xeon).", "melt, quench and vibrations of the glass with PET-MAD, 6 runs (120 atoms): 1,305 to 1,945 s each on 4 vCPUs (AMD EPYC, Intel Xeon).", "r²SCAN relaxation of the glass in the DFT code, 6 runs (120 atoms): 197 to 710 s each on 16 vCPUs (Intel Xeon).", "levels of the glass in the DFT code, once with HSE06 and twice with dielectric-dependent PBE0, 6 runs (120 atoms): 541 to 1,906 s each on 16 vCPUs (Intel Xeon).", "melt and quench of the insulator on the channel with PET-MAD, 10 runs (294 atoms): 985 to 1,802 s each on 16 vCPUs (AMD EPYC, Intel Xeon).", "r²SCAN relaxation of the stack in the DFT code, 10 runs (390 atoms): 245 to 599 s each on 16 vCPUs (Intel Xeon)."]}